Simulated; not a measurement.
{"formula": "KPdNpSe3", "space_group": "Cmcm", "property": "altermagnetism and spin splitting", "method": {"name": "r²SCAN+rVV10", "program": "dft", "known_error": "Its classing of a given order agreed with a second analysis for all 137 antiferromagnets in our tests, so it is as sure as the calculated order and structure."}, "notes": ["These values belong to the calculated collinear order, which may well not be the real one, and another order would have others.", "The values leave out spin–orbit coupling.", "The remaining notes are on the crystal's structure and ground state.", "A partly filled 5f shell has several states in r²SCAN, and a calculation can end in one that is up to 0.1 eV per atom above the lowest, with another gap and another ranking of the magnetic orders.", "The moments on neptunium are the spins alone, without the orbital moment, which opposes the spin and is usually as large or larger. The real moments on neptunium, and their order, may be quite different, or they may vanish.", "r²SCAN puts the filled 5f levels of neptunium too high and the empty ones too low, which can close a gap.", "r²SCAN+rVV10 can give a metal moments that are too large, or that the real one lacks, and can choose the wrong order."], "caution": "The crystal's structure or ground state is in some doubt; see the notes after the results.", "structure": {"cell": {"a": 4.051, "b": 14.422, "c": 10.603}, "sites": [["K", "4c", 0, 0.2526, 0.25], ["Pd", "4c", 0, 0.5367, 0.25], ["Np", "4a", 0, 0, 0], ["Se", "4c", 0, 0.933, 0.25], ["Se", "8f", 0, 0.3665, 0.5516]], "relaxed_in": "r²SCAN+rVV10", "starting_structure": "a calculated one from the Alexandria database"}, "values": {"is_altermagnet": false, "largest_spin_moment_within_a_sphere_μB": 3.1, "best_other_order_less_best_altermagnet_meV_per_magnetic_atom": -50}, "ground_state": {"method": "r²SCAN+rVV10", "program": "dft", "energy_above_hull_meV_per_atom": 57, "magnetic_order": "antiferromagnetic", "kind_of_order_is_decided_in_this_method": false}, "notes_on_the_results": {"notes": ["In the calculated order, spins are parallel out to 6.67 Å, and opposed in all of the Np–Np pairs at 7.49 Å and in none at 8.10 Å. The real crystal's pattern can be another.", "It isn't an altermagnet, since a translation takes one spin's atoms to the other's, which makes the two spins' bands the same at every k-point. Of the orders that were searched, the best altermagnet lies 50 meV per Np higher. That compares the best order of each sort on the structure and k-points of the search's rougher runs, and so leaves out what each gains by relaxing.", "The remaining notes are on the crystal's structure and ground state.", "The magnetic order is undecided, since the lowest states are too close to rank with confidence.", "Spin–orbit coupling takes the ground state's density of states at the Fermi level from 0.42 to 0.55 per eV per atom."]}}